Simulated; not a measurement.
{"material": "amorphous SiO₂/largely crystalline HfO₂ with an oxide layer of 75% Al and 25% Ce", "family": "dipole layers between amorphous silica and largely crystalline hafnia", "design": {"dopant": "Al", "codopant": "Ce", "share": 25}, "added_cations_1e14_per_cm2": {"Al": 5.44, "Ce": 1.81}, "method": "Learned potentials made this structure. NEP89 quenched the two films, and PET-MAD relaxed them, and then, with every mass set to 25 u, melted the middle of the stack at 5000 K, held it at 3200 K for 4.5 ps, cooled it to 1400 K in 9 ps and then to 100 K, and relaxed it. r²SCAN at 500 eV (PAW, Γ point, dipole correction) then relaxed it for up to 12 steps, towards 0.12 eV/Å. Atoms tagged 0 stayed where the potentials put them, and those tagged 2 moved as one body. The undoped stacks' and crystalline oxides' values were calculated beforehand in the DFT code, with the same PAW files. A threshold shift is the vacuum step of a blank, which is the same stack with a layer of HfO₂, less this stack's.", "check_against_measurements": "This method missed its check: for six elements, differences between mean shifts were 0.32 V off, where 0.25 was allowed and predicting no change gives 0.44. That supports a large change's direction, and not its size. The other quantities are unchecked. Measured with Al alone, in other stacks: +40 mV for each 10¹⁴/cm² (Suarez-Segovia et al., IEEE Electron Device Letters), and +0.12 V for 0.56 nm of its oxide (Zheng et al., IEEE Transactions on Electron Devices, 2022). No measured shift was compared for Ce.", "limits": "There is no silicon channel, gate metal or fixed charge, and the layer was put at the interface by hand. The potentials have no explicit long-range electrostatics. PET-MAD's energies favour large dipoles more than r²SCAN's do, so it probably exaggerates differences between layers. The slab's free faces can set its gap. The melt's height is fixed by an assumed volume for each oxide, which the added thickness mostly repeats.", "note": "This is one small glass. Its step scatters from glass to glass by 0.6 to 1.2 V, depending on the layer, so only the mean of many is a prediction. A state's shares are as the DFT code divides it among the atoms, and another division would give other shares.", "zero_of_the_shifts": "The blank only adds HfO₂ to HfO₂, which should shift nothing, yet its vacuum step lies 0.26 ± 0.05 V from that of the stack with no layer, for an unknown cause. So the zero of these shifts is unsure by about that much, and those from the blank were mostly more negative than the measured ones. This layer's mean shift is negative from the blank and positive from the stack with no layer, so the calculation doesn't show which way it moves a threshold.", "threshold_shift_of_all_cells_V": {"mean": -0.021, "standard_error": 0.073, "cells": 122, "mean_from_the_stack_with_no_layer": 0.248}, "r2SCAN": {"vacuum_step_hafnia_less_silica_eV": -1.781, "slab_gap_eV": 1.18, "highest_filled_state_shares": {"Si": 0.01, "O": 0.72, "Hf": 0.0, "Al": 0.0, "Ce": 0.27}, "lowest_empty_state_shares": {"Si": 0.0, "O": 0.04, "Hf": 0.0, "Al": 0.0, "Ce": 0.96}, "threshold_shift_V": 0.385, "largest_force_left_eV_per_angstrom": 0.247, "dopants": {"Al": {"effective_coordination_number": 3.89, "oxygen_bond_angstrom": 1.76, "share_of_its_oxygens_on_Si": 0.35, "share_of_its_oxygens_on_Hf": 0.55}, "Ce": {"effective_coordination_number": 2.76, "oxygen_bond_angstrom": 2.017, "share_of_its_oxygens_on_Si": 0.33, "share_of_its_oxygens_on_Hf": 0.67}}, "Si_O_Si_bridges": 42, "oxygens_on_one_Si": 12, "O_O_bonds": 0}, "structure_from_the_learned_potentials": {"cell_angstrom": [10.5, 10.5, 29.0], "elements": "Si O O Si O O O O O O O O O O Si O O O O Si O Si O Si O O O Si O O Si O Si Si O O O O O Si O O Si Si Si Si Si O O O O O O Si Si O O O Si Si Si Si O O O O O O Si Si O O O O Hf O O Hf Hf O O Hf O O O O O Hf Hf O O Hf Hf O O Hf O O O O O Hf O O O Hf Hf Hf O O Hf O O O Hf O O O O O O O O Hf O Hf Hf Hf Hf O O O O O O O O Hf Hf Hf Hf O O O O Al Al Al O O O O O O O Al O O Ce Al O Al O O Ce", "tags": "100111110011010010000000101011011001100100010100000110010011110011111001221221222221111112221121211121212221121212221122112211212111221212221111111111111111111111111", "positions_angstrom": [[4.798, 5.234, 10.035], [6.033, 1.217, 6.53], [3.886, 8.082, 8.846], [1.77, 4.07, 16.5], [1.214, 0.837, 12.144], [8.259, 2.802, 16.233], [10.241, 10.498, 10.194], [5.502, 3.93, 10.728], [4.447, 2.524, 8.256], [1.002, 2.716, 5.493], [6.399, 10.338, 12.685], [7.296, 2.078, 11.638], [8.086, 0.843, 8.216], [1.648, 7.531, 10.016], [3.244, 1.565, 8.786], [6.092, 9.52, 8.062], [3.14, 5.188, 9.987], [9.304, 9.105, 8.265], [6.905, 5.936, 6.258], [1.547, 9.244, 6.097], [5.449, 5.414, 8.509], [9.769, 4.477, 8.726], [0.288, 3.91, 7.626], [2.596, 6.413, 6.22], [7.455, 5.422, 15.06], [10.462, 9.365, 5.818], [7.756, 10.183, 10.443], [6.982, 0.121, 7.232], [5.074, 6.457, 11.083], [0.432, 3.319, 16.111], [2.14, 1.703, 6.108], [7.608, 4.577, 12.29], [5.146, 6.945, 12.64], [4.805, 9.402, 9.033], [7.857, 9.764, 6.164], [9.118, 3.501, 9.794], [0.617, 1.164, 18.094], [8.753, 5.523, 8.036], [1.642, 5.239, 5.622], [2.699, 1.48, 11.968], [5.622, 3.816, 6.357], [9.032, 7.354, 6.201], [8.516, 5.862, 6.472], [7.634, 0.495, 11.856], [4.952, 2.414, 6.706], [0.01, 10.29, 11.836], [9.152, 8.893, 6.629], [4.192, 6.049, 6.2], [2.104, 0.169, 5.556], [2.278, 7.878, 5.515], [9.487, 4.816, 5.61], [2.867, 1.876, 10.354], [1.409, 5.884, 11.969], [5.515, 5.344, 6.873], [2.284, 7.912, 8.597], [5.206, 9.491, 10.565], [2.138, 6.531, 7.775], [2.01, 1.713, 7.744], [8.888, 10.323, 9.281], [1.735, 5.928, 10.391], [3.132, 6.184, 14.801], [6.451, 3.451, 11.989], [3.814, 0.082, 8.624], [1.738, 9.137, 7.7], [0.391, 5.238, 9.755], [9.102, 0.305, 12.551], [6.657, 7.097, 13.077], [3.796, 0.339, 12.326], [4.976, 9.784, 12.127], [0.465, 4.179, 6.035], [3.65, 2.209, 5.758], [4.457, 8.418, 12.828], [7.225, 10.113, 23.44], [1.977, 3.102, 23.458], [7.584, 8.435, 19.396], [1.977, 10.107, 23.446], [4.42, 6.599, 23.507], [2.078, 8.177, 19.426], [5.85, 3.102, 21.966], [9.664, 3.106, 23.504], [7.224, 3.11, 23.434], [0.604, 10.108, 21.974], [9.666, 6.609, 23.498], [4.132, 10.034, 15.974], [1.326, 5.303, 17.528], [0.423, 9.772, 15.516], [4.051, 4.962, 18.041], [4.704, 3.029, 17.9], [7.568, 4.794, 19.347], [1.977, 6.609, 23.456], [4.421, 3.097, 23.502], [0.606, 3.108, 21.983], [2.39, 4.79, 19.365], [8.612, 6.659, 19.287], [9.99, 4.857, 21.688], [5.07, 10.085, 17.71], [2.013, 8.355, 21.494], [1.009, 9.991, 19.817], [9.3, 8.833, 17.967], [6.484, 4.573, 17.661], [7.261, 8.356, 21.489], [9.202, 9.013, 15.929], [9.988, 8.358, 21.682], [0.806, 6.59, 19.794], [2.016, 4.86, 21.501], [8.519, 8.357, 23.071], [3.269, 1.35, 23.079], [7.396, 1.346, 19.452], [3.383, 6.628, 19.673], [7.263, 4.865, 21.485], [2.155, 1.654, 19.361], [4.42, 10.1, 23.504], [6.304, 8.342, 17.789], [9.666, 10.107, 23.497], [8.516, 1.357, 23.068], [7.26, 1.358, 21.482], [10.317, 3.218, 13.337], [6.118, 6.569, 19.757], [9.989, 1.36, 21.684], [4.733, 1.35, 21.683], [6.261, 1.352, 17.604], [3.746, 6.966, 16.102], [4.738, 4.853, 21.692], [3.269, 8.349, 23.08], [6.124, 3.048, 19.775], [4.786, 6.801, 18.182], [8.516, 4.857, 23.071], [9.861, 2.762, 17.705], [5.851, 10.103, 21.972], [0.842, 3.27, 19.705], [8.632, 3.008, 19.403], [8.76, 0.939, 17.792], [2.013, 1.362, 21.494], [4.737, 8.351, 21.689], [2.537, 3.082, 17.553], [7.226, 6.608, 23.45], [3.715, 8.666, 18.285], [0.607, 6.608, 21.98], [5.856, 6.603, 21.977], [3.272, 4.85, 23.084], [10.152, 6.623, 17.86], [7.649, 10.214, 15.616], [6.106, 10.111, 19.746], [2.683, 4.628, 15.221], [4.202, 5.958, 13.599], [7.594, 1.219, 16.413], [7.741, 4.484, 16.379], [7.858, 5.929, 13.493], [5.599, 3.23, 13.313], [9.512, 7.099, 16.038], [9.066, 4.809, 17.653], [2.946, 2.63, 13.07], [1.846, 7.128, 14.347], [8.68, 10.188, 19.935], [3.469, 3.163, 19.827], [10.023, 10.348, 18.746], [4.643, 2.849, 15.908], [0.365, 8.811, 12.392], [9.888, 4.113, 11.85], [0.589, 7.144, 12.945], [9.542, 6.298, 13.077], [4.166, 3.111, 14.246], [3.832, 0.987, 18.471], [1.226, 8.046, 17.615], [2.375, 8.954, 15.894]]}, "structure_after_r2SCAN": {"cell_angstrom": [10.5, 10.5, 29.0], "elements": "Si O O Si O O O O O O O O O O Si O O O O Si O Si O Si O O O Si O O Si O Si Si O O O O O Si O O Si Si Si Si Si O O O O O O Si Si O O O Si Si Si Si O O O O O O Si Si O O O O Hf O O Hf Hf O O Hf O O O O O Hf Hf O O Hf Hf O O Hf O O O O O Hf O O O Hf Hf Hf O O Hf O O O Hf O O O O O O O O Hf O Hf Hf Hf Hf O O O O O O O O Hf Hf Hf Hf O O O O Al Al Al O O O O O O O Al O O Ce Al O Al O O Ce", "tags": "100111110011010010000000101011011001100100010100000110010011110011111001221221222221111112221121211121212221121212221122112211212111221212221111111111111111111111111", "positions_angstrom": [[4.709, 5.166, 9.948], [6.033, 1.217, 6.53], [3.886, 8.082, 8.846], [1.398, 4.616, 16.0], [1.208, 0.811, 12.136], [7.825, 3.508, 15.807], [10.184, 10.653, 10.184], [5.473, 3.913, 10.652], [4.447, 2.524, 8.256], [1.002, 2.716, 5.493], [6.355, 10.353, 12.67], [7.299, 2.023, 11.536], [8.086, 0.843, 8.216], [1.686, 7.482, 10.022], [3.244, 1.565, 8.786], [6.092, 9.52, 8.062], [3.062, 5.006, 9.852], [9.304, 9.105, 8.265], [6.905, 5.936, 6.258], [1.547, 9.244, 6.097], [5.449, 5.414, 8.509], [9.769, 4.477, 8.726], [0.288, 3.91, 7.626], [2.596, 6.413, 6.22], [7.194, 6.064, 14.569], [10.462, 9.365, 5.818], [7.767, 10.118, 10.444], [6.982, 0.121, 7.232], [4.797, 6.475, 10.895], [0.029, 3.96, 15.557], [2.14, 1.703, 6.108], [7.6, 4.582, 12.119], [5.128, 7.041, 12.366], [4.805, 9.402, 9.033], [7.857, 9.764, 6.164], [9.149, 3.459, 9.768], [0.24, 1.785, 17.483], [8.753, 5.523, 8.036], [1.642, 5.239, 5.622], [2.648, 1.531, 11.909], [5.622, 3.816, 6.357], [9.032, 7.354, 6.201], [8.516, 5.862, 6.472], [7.598, 0.455, 11.831], [4.952, 2.414, 6.706], [-0.016, 10.315, 11.772], [9.152, 8.893, 6.629], [4.192, 6.049, 6.2], [2.104, 0.169, 5.556], [2.278, 7.878, 5.515], [9.487, 4.816, 5.61], [2.81, 1.883, 10.316], [1.479, 5.796, 11.914], [5.515, 5.344, 6.873], [2.284, 7.912, 8.597], [5.182, 9.565, 10.56], [2.138, 6.531, 7.775], [2.01, 1.713, 7.744], [8.868, 10.33, 9.264], [1.738, 5.853, 10.324], [3.105, 6.5, 14.448], [6.482, 3.426, 11.857], [3.814, 0.082, 8.624], [1.738, 9.137, 7.7], [0.347, 5.274, 9.727], [9.032, 0.078, 12.634], [6.698, 7.285, 12.359], [3.767, 0.437, 12.341], [4.926, 9.861, 12.11], [0.465, 4.179, 6.035], [3.65, 2.209, 5.758], [4.407, 8.469, 12.756], [6.818, 10.733, 22.864], [1.57, 3.722, 22.881], [7.233, 9.092, 18.823], [1.57, 10.727, 22.869], [4.013, 7.219, 22.93], [1.755, 8.781, 18.853], [5.442, 3.722, 21.39], [9.257, 3.726, 22.927], [6.817, 3.73, 22.857], [0.197, 10.728, 21.397], [9.259, 7.23, 22.921], [3.862, 10.586, 15.428], [0.98, 5.906, 16.961], [0.376, 10.416, 14.971], [3.664, 5.492, 17.586], [4.301, 3.57, 17.548], [7.289, 5.57, 18.824], [1.57, 7.23, 22.88], [4.013, 3.717, 22.925], [0.199, 3.729, 21.406], [1.98, 5.413, 18.822], [8.315, 7.386, 18.684], [9.582, 5.477, 21.112], [4.731, 10.659, 17.212], [1.606, 8.975, 20.918], [0.637, 10.601, 19.208], [9.036, 9.498, 17.182], [6.132, 5.509, 17.197], [6.854, 8.977, 20.912], [9.067, 9.726, 14.999], [9.581, 8.978, 21.106], [0.447, 7.226, 19.202], [1.609, 5.48, 20.924], [8.112, 8.978, 22.494], [2.862, 1.97, 22.503], [7.048, 1.991, 18.888], [3.035, 7.222, 19.133], [6.856, 5.485, 20.908], [1.731, 2.224, 18.786], [4.013, 10.72, 22.928], [5.969, 8.95, 17.252], [9.259, 10.728, 22.92], [8.109, 1.977, 22.491], [6.853, 1.978, 20.906], [9.81, 2.648, 13.037], [5.813, 7.214, 19.262], [9.581, 1.981, 21.107], [4.326, 1.971, 21.106], [5.923, 1.895, 17.091], [3.682, 7.402, 15.668], [4.331, 5.474, 21.115], [2.862, 8.969, 22.503], [5.7, 3.628, 19.195], [4.493, 7.31, 17.659], [8.109, 5.477, 22.495], [9.507, 3.442, 17.227], [5.444, 10.723, 21.395], [0.396, 3.874, 19.125], [8.211, 3.707, 18.872], [8.409, 1.645, 17.286], [1.606, 1.982, 20.918], [4.33, 8.971, 21.112], [2.122, 3.621, 17.064], [6.819, 7.229, 22.874], [3.405, 9.225, 17.725], [0.2, 7.228, 21.403], [5.448, 7.224, 21.4], [2.865, 5.471, 22.508], [9.822, 7.356, 17.17], [7.508, 10.925, 15.078], [5.736, 10.735, 19.208], [2.429, 5.049, 14.808], [4.289, 6.034, 13.417], [7.26, 1.886, 15.893], [7.363, 5.178, 15.937], [7.825, 6.146, 13.01], [5.595, 3.18, 13.159], [9.374, 7.802, 15.284], [8.745, 5.511, 17.122], [2.821, 2.809, 12.873], [1.854, 7.438, 13.938], [8.339, 10.78, 19.308], [3.012, 3.746, 19.341], [9.658, 10.95, 18.072], [4.414, 3.43, 15.587], [0.329, 8.812, 12.183], [9.925, 3.996, 11.845], [0.563, 7.15, 12.679], [9.547, 6.29, 12.75], [4.075, 3.443, 13.918], [3.445, 1.55, 17.978], [0.997, 8.603, 17.008], [2.195, 9.387, 15.285]]}, "run_times": ["melt and quench of 2 cells with the learned potential PET-MAD, 64 runs (165 atoms): 2,062 to 5,563 s each on 4 vCPUs (AMD EPYC, Intel Xeon).", "r²SCAN relaxation, 128 runs (165 atoms): 349 to 7,947 s each on 16 vCPUs (AMD EPYC, Intel Xeon).", "HSE06 single point, 4 runs (165 atoms): 695 to 924 s each on 16 vCPUs (AMD EPYC)."]}